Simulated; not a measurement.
{"formula": "Cs6PbS4", "space_group": "P6_3mc", "property": "lattice thermal conductivity", "of": {"temperature_K": 600}, "method": {"name": "the phonons' Boltzmann equation with three-phonon, four-phonon and isotope scattering, and wave-like tunnelling between branches, on forces from r²SCAN+rVV10", "program": "The DFT code, phono3py 4.13 and FourPhonon 1.3, with our own scripts for the force constants", "known_error": "In our tests near 300 K, some in PBEsol, crystals that were too anharmonic for this method or had imaginary modes came out at 0.3 to 4 times the measured value."}, "notes": ["The crystal is taken as perfectly ordered, and any mixing of its elements on one kind of site, as in a solid solution, would usually lower the conductivity, and greatly if their masses differ widely.", "An element's sites are numbered in the order in which the structure lists them.", "Wavevectors q are in the reciprocal axes of the conventional cell.", "The vibrations are calculated without spin–orbit coupling, which can shift them with such heavy atoms."], "caution": "Some of these results are doubtful; see the notes after them.", "structure": {"cell": {"a": 11.214, "c": 7.949}, "sites": [["Cs", "6c", 0.1477, 0.8523, 0], ["Cs", "6c", 0.4731, 0.5269, 0.3039], ["Pb", "2b", "1/3", "2/3", 0.6754], ["S", "2b", "1/3", "2/3", 0.0205], ["S", "6c", 0.1898, 0.8102, 0.5804]], "relaxed_in": "r²SCAN+rVV10", "starting_structure": "a guess, made by putting other elements into another crystal's structure, and relaxing or resizing it with learned potentials"}, "values": {"conductivity_W_per_m_K": null}, "ground_state": {"method": "r²SCAN+rVV10", "program": "dft", "energy_above_hull_meV_per_atom": 0, "magnetic_order": "none"}, "notes_on_the_results": {"notes": ["The conductivity isn't settled, since in displacements as large as thermal motion's at 600 K the cubic forces are 42.5% of the harmonic ones, and we trust force constants of the lattice at rest only up to 30%. The fitted force constants give no imaginary phonon.", "Its phonons' widths are on average 16.2% of their frequencies, counting none as over 100%, where we trust this perturbation theory only up to 8%. The solution itself came to 0.31 W/(m K), as a mean over directions. That and the figures below may be far off, and count as no values. In our tests, crystals that were too anharmonic mostly came out at 0.4 to 0.9 times their measured conductivities, but CuI at 4 times. The force constants were fitted to the forces in 64 randomly displaced supercells, with Born charges found by perturbation theory with r²SCAN.", "By direction, the solution came to 0.31 W/(m K) in the plane of a and b, and 0.31 along c.", "The heat capacity is 1.05 MJ/(m³ K). In displacements as large as classical thermal motion's, the cubic forces are 43% of the harmonic ones. The strongest bonds set that figure, which says little of a loosely held atom. Over all the modes, most of which carry little heat, the phonons' widths are on average 16.2% of their frequencies. Four-phonon collisions make 22% of the scattering of those that carry the heat.", "Half of the heat is carried by phonons below 18 cm⁻¹, and nine tenths below 55, in a spectrum that reaches 240 and whose widest gap runs from 85 to 112. Half is carried by free paths of over 6.4 nm, in modes that hold 0.57% of the heat capacity. Half is carried by phonons that are faster than 1.2 km/s, and half by those that live longer than 4.9 ps. These medians follow whichever modes still carry the heat, so more scattering can raise them.", "By frequency, in steps of 20 cm⁻¹ from zero, the shares of the heat are 55, 28, 8, 3, 0 and 0%, with 5% above 120. By branch, counted from the lowest at each wavevector, the first 6 carry 21, 20, 25, 3, 4 and 3%, and the other 60 together 23%.", "These are the 8 modes with the largest shares of the heat on this mesh of 225 wavevectors, each with its number of equivalent wavevectors, its frequency, speed and lifetime, and their joint share: branch 3 at q = (1/5, 0, 0), ×6, 18 cm⁻¹, 2.5 km/s, 6.3 ps, 8.4%; branch 3 at q = (1/5, 0, 1/9), ×12, 21 cm⁻¹, 2.2 km/s, 5.0 ps, 8.3%; branch 1 at q = (1/5, 0, 1/9), ×12, 9 cm⁻¹, 1.2 km/s, 13 ps, 5.9%; branch 2 at q = (1/5, 0, 0), ×6, 9 cm⁻¹, 1.3 km/s, 16 ps, 5.7%; branch 2 at q = (1/5, 0, 1/9), ×12, 10 cm⁻¹, 1.2 km/s, 9.9 ps, 4.5%; branch 3 at q = (0, 0, 1/9), ×2, 9 cm⁻¹, 1.9 km/s, 26 ps, 4.3%; branch 1 at q = (1/5, 0, 0), ×6, 8 cm⁻¹, 1.2 km/s, 14 ps, 3.9%; branch 2 at q = (0, 0, 1/9), ×2, 6 cm⁻¹, 1.3 km/s, 30 ps, 2.4%. The modes nearest Γ also stand for the longer waves that the mesh misses, so their shares, and those of the lowest frequencies, depend on the mesh. The four-phonon rates are sampled at random, so the lifetime and share of a mode that is scattered mostly that way can be far off.", "It would be 12% higher without four-phonon scattering, the same with one isotope of each element, and the same by relaxation times. Tunnelling between modes gives 60% of it, or 0.19 W/(m K), which is left out of the shares of the heat above. Our own correction for the longest sound waves, which phono3py's mesh samples poorly, gives 7% of the conductivity. In grains of 100 nm, whose walls scatter every phonon, it is 0.30 W/(m K), or 97% as much. That includes 0.19 W/(m K) of tunnelling, which was calculated again with the walls' scattering added to the modes' widths. Of the heat in those grains, tunnelling aside, half is carried below 18 cm⁻¹ and nine tenths below 59, and the lowest three branches carry 63%. With tunnelling, the conductivity within such a grain is 0.30 W/(m K) along a, 0.30 along b and 0.29 along c. Tunnelling isn't calculated again for the mean values without four-phonon scattering and with one isotope of each element, but is held at 0.19 W/(m K).", "By the fitted force constants, the lowest optical mode at Γ is 31 cm⁻¹, moving the atoms mostly perpendicular to c, with 77% of its kinetic energy on Cs (60% on Cs1 and 17% on Cs2), 12% on Pb and 11% on S; and the lowest mode of the waves that double the cell, at M, is 17 cm⁻¹, moving the atoms mostly perpendicular to c, with 67% of its kinetic energy on Cs (35% on Cs1 and 31% on Cs2), 23% on Pb and 11% on S. Under 40 cm⁻¹ the fit can be off by tens of cm⁻¹, and can hide a weak instability. A mode can be low because its atoms are heavy, so these shares needn't show which atom is held most loosely.", "At 600 K its phonons are strongly damped. Heat then also shifts their frequencies, which is left out, and can change the value by a third or more.", "A separate calculation of its harmonic spectrum, by frozen waves, found no imaginary mode at its own wavevectors.", "The remaining notes are on the crystal's structure and ground state.", "Spin–orbit coupling narrows the gap in r²SCAN+rVV10 little, if at all. In our tests on such compounds of Pb, Bi or Po, that gap was typically 20 to 30% narrower than HSE06's, which may itself be too wide."]}, "run_times": {"this_property": ["Drawing of randomly displaced supercells: 1 s on 4 vCPUs (AMD EPYC).", "r²SCAN+rVV10 single point, 68 runs: from 6 s (66 atoms, 2 k-points) to 78 s (110 atoms, 2×2×2 k-mesh) on 16 vCPUs, summing to 30 min.", "r²SCAN DFPT permittivity and Born charges with their ground state (22 atoms, 36 k-points, further k-points of its own for the field's response): 44 s on 16 vCPUs (Intel Xeon).", "phono3py and FourPhonon, phonon Boltzmann transport with three-phonon scattering and randomly sampled four-phonon processes, after a fit of force constants to given forces (22 atoms, 225 three-phonon q-points): 2.8 min on 16 vCPUs (AMD EPYC).", "Together these used 9.1 vCPU-hours."]}}